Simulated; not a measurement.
{"material": "amorphous La₄₁Si₄₀Zr₁₉ oxide", "family": "optical oxide films and glasses", "design": {"base": "La", "second": "Zr", "second_percent": 19, "third": "Si", "third_percent": 40, "fourth": null, "fourth_percent": 0}, "nominal_atomic_percent": {"La": 14.67, "O": 64.22, "Si": 14.31, "Zr": 6.8}, "method": "One cell of this glass, which learned potentials quenched from the melt and DFT then relaxed. One cell's values scatter about the glass's. Springs kept the hot anions from pairing. So fast a quench leaves more disorder than a real glass has, and the composition may really crystallise or unmix. VASP then calculated the cells in r²SCAN+rVV10 at one k-point, without spin. A cell counts as relaxed if no force is over 0.15 eV/Å. A learned potential proposes how the ions follow a strain or a field, and directions in which it slides are pinned. That can leave one cell's modulus a fifth too high. The moduli are Voigt's averages, an upper bound. Neighbours are counted within 1.32 times the cation's usual distance to its three nearest anions, and their means are over the cations. The mean bond length averages each kind of bond's median. The formation energy is from the elements' crystals and molecules, whose runs had their own cutoff and k-meshes, with no correction. The electrons' responses are plain r²SCAN's. The spectrum is of independent electrons on a finer mesh, with the empty bands raised by HSE06's shift. Tauc's line is fitted where α is 30,000 to 200,000 per cm, and no gap is given where it ends well below the cells' lowest transitions. The index is at 633 nm, from ε∞ in a finite field, with that spectrum's dispersion.", "check_against_measurements": {"summary": "Against measurements on dense films and bulk glasses of oxides and oxynitrides, this method's mean error, and its root-mean-square error in a change, were: density 1% low and 5% (45 cases); Young's modulus 18% low and 21% (29 cases); index 1% high and 3% (34 cases); dielectric constant κ 3% low and 37% (76 cases); Tauc gap 13% low and 23% (31 cases, and 1 with no value). Over amorphous materials of all sorts, they were 1% high and 2% for 50 bond lengths, and 1% high and 13% for 53 coordination numbers. No formation energy or thermal conductivity was compared.", "properties": {"density": {"bar": "met", "least_change_taken_as_resolved": "12%"}, "Young's modulus": {"bar": "missed, with an error in a change of 21% (23% among films), against a bar of 11% and 64% for predicting no change", "least_change_taken_as_resolved": "26%"}, "refractive index": {"bar": "missed, with an error in a change of 4.1% among films, against a bar of 3.5% and 19% for predicting no change", "least_change_taken_as_resolved": "7%"}, "dielectric constant κ": {"bar": "missed, with an error in a change of 37% (45% among films), against a bar of 15% and 90% for predicting no change", "least_change_taken_as_resolved": "57%"}, "Tauc gap": {"bar": "missed, with an error in a change of 23%, against a bar of 9% and 39% for predicting no change", "least_change_taken_as_resolved": "26%"}, "mean bond length": {"bar": "missed, with an error in a change of 2.7% among films, against a bar of 2% and 22% for predicting no change", "least_change_taken_as_resolved": "4%"}, "mean coordination number": {"bar": "missed, with an error in a change of 13% (15% among films), against a bar of 10% and 69% for predicting no change", "least_change_taken_as_resolved": "17%"}}}, "known_limit": "In the comparison with measurements, five of nine films with much La or Zr had a calculated κ of 1.6 to 1.8 times the measured one, though two of LaLuO₃ had a third too little. So a rise in κ that comes from adding either may not be real.", "atoms_in_the_cell": {"La": 14, "O": 63, "Si": 14, "Zr": 7}, "density_g_per_cm3": 4.888, "youngs_modulus_gpa": 76.474, "mean_coordination": 5.857, "mean_bond_length_angstrom": 2.21, "formation_energy_ev_per_atom": -3.461, "static_dielectric_constant": 18.194, "refractive_index": 1.9, "tauc_gap_ev": 5.648, "bulk_modulus_gpa": 69.278, "shear_modulus_gpa": 29.055, "electronic_dielectric_constant": 3.526, "hse06_gap_between_levels_at_gamma_ev": 5.769, "failures": [], "structure_from_the_learned_potential": {"cubic_cell_side_angstrom": 11.098, "positions_angstrom": {"La": [[7.132, 10.207, 6.312], [5.161, 0.824, 1.642], [9.071, 1.87, 2.468], [3.977, 9.238, 3.908], [7.411, 2.149, 9.306], [0.968, 5.9, 4.022], [3.465, 10.602, 7.587], [5.604, 8.286, 0.713], [10.082, 5.2, 10.651], [10.379, 9.209, 0.376], [1.986, 2.624, 5.287], [4.426, 5.818, 6.252], [3.688, 3.047, 9.299], [10.554, 9.956, 4.468]], "O": [[9.884, 5.419, 5.843], [2.221, 3.808, 10.791], [0.711, 0.948, 3.798], [1.23, 10.044, 2.159], [5.441, 2.264, 10.88], [10.871, 2.496, 9.361], [6.282, 9.922, 2.677], [8.806, 0.812, 7.783], [10.963, 2.831, 0.872], [2.727, 8.172, 7.542], [0.278, 0.314, 10.951], [10.287, 7.64, 3.653], [7.156, 9.17, 8.714], [3.871, 10.019, 1.121], [8.091, 4.121, 0.029], [8.12, 9.249, 4.438], [8.066, 8.048, 2.087], [8.299, 3.437, 4.322], [1.946, 2.319, 7.726], [4.807, 5.328, 0.942], [6.297, 6.095, 7.709], [8.735, 7.505, 7.585], [6.16, 4.553, 3.039], [9.75, 5.181, 8.461], [6.409, 10.426, 10.924], [10.756, 2.463, 6.617], [6.988, 5.588, 5.258], [2.28, 5.49, 1.988], [4.043, 3.114, 2.186], [7.954, 3.561, 7.428], [8.997, 7.623, 10.284], [1.47, 9.015, 10.267], [9.024, 0.842, 4.671], [5.289, 2.493, 4.368], [2.206, 1.272, 1.461], [1.641, 4.879, 6.224], [9.646, 9.682, 9.103], [2.791, 7.334, 5.035], [0.996, 3.7, 3.411], [5.867, 4.295, 9.629], [4.545, 9.187, 9.445], [0.496, 7.536, 6.233], [1.898, 9.734, 5.585], [5.015, 9.467, 5.938], [4.283, 7.284, 2.582], [5.79, 0.22, 8.424], [9.025, 10.426, 2.242], [3.107, 0.671, 9.725], [3.257, 0.308, 3.542], [6.98, 2.302, 1.907], [3.726, 4.571, 4.375], [4.008, 5.928, 8.797], [0.313, 0.291, 8.005], [6.235, 6.864, 10.222], [3.297, 7.229, 0.238], [8.546, 5.623, 2.973], [10.284, 6.753, 1.313], [9.714, 9.881, 6.55], [3.977, 1.237, 6.19], [9.025, 1.401, 10.933], [6.699, 1.529, 6.23], [1.028, 6.299, 9.144], [4.858, 3.537, 6.857]], "Si": [[5.636, 5.843, 9.176], [5.932, 10.063, 9.434], [9.929, 10.723, 7.868], [7.829, 9.507, 2.894], [3.619, 6.257, 1.505], [7.528, 4.824, 3.96], [9.287, 7.013, 2.56], [1.946, 8.219, 6.122], [10.596, 1.72, 10.802], [4.766, 3.744, 3.489], [1.82, 0.338, 2.792], [8.581, 8.353, 8.924], [0.416, 1.942, 7.964], [5.245, 2.215, 5.991]], "Zr": [[6.253, 3.903, 0.726], [2.331, 10.651, 0.015], [0.195, 5.789, 7.267], [2.588, 7.426, 9.489], [8.227, 5.559, 7.028], [1.939, 3.384, 1.553], [8.735, 2.278, 6.012]]}}, "structure_relaxed_by_dft": {"cubic_cell_side_angstrom": 11.062, "positions_angstrom": {"La": [[7.152, 10.21, 6.232], [5.11, 0.853, 1.625], [8.993, 1.877, 2.465], [4.019, 9.174, 3.844], [7.322, 2.059, 9.266], [0.888, 5.945, 3.982], [3.501, 10.546, 7.526], [5.583, 8.289, 0.702], [10.243, 5.05, 10.578], [10.386, 9.134, 0.424], [1.938, 2.725, 5.333], [4.412, 5.88, 6.273], [3.605, 3.193, 9.373], [10.55, 9.919, 4.459]], "O": [[9.778, 5.455, 5.769], [1.952, 3.861, 10.8], [0.774, 0.963, 3.844], [1.234, 9.979, 2.226], [5.387, 2.287, 10.848], [10.758, 2.467, 9.376], [6.291, 9.925, 2.626], [8.801, 0.82, 7.765], [10.855, 2.718, 0.94], [2.751, 8.056, 7.437], [0.249, 0.263, 10.91], [10.238, 7.694, 3.517], [7.231, 9.01, 8.601], [3.859, 9.983, 1.065], [8.162, 4.084, 0.056], [8.1, 9.179, 4.387], [8.075, 8.063, 1.962], [8.213, 3.453, 4.315], [1.9, 2.486, 7.784], [4.587, 5.06, 0.836], [6.337, 6.21, 7.76], [9.005, 7.387, 7.597], [6.059, 4.568, 2.998], [9.76, 5.059, 8.395], [6.461, 10.335, 10.797], [10.7, 2.484, 6.599], [6.849, 5.559, 5.282], [2.231, 5.485, 2.02], [3.867, 3.028, 2.329], [7.899, 3.551, 7.411], [9.069, 7.584, 10.271], [1.525, 9.014, 10.188], [8.933, 0.826, 4.682], [5.306, 2.558, 4.425], [2.168, 1.249, 1.451], [1.539, 4.994, 6.203], [9.692, 9.659, 9.086], [2.786, 7.344, 4.915], [0.873, 3.719, 3.415], [5.936, 4.226, 9.537], [4.614, 9.013, 9.351], [0.464, 7.647, 6.057], [1.98, 9.77, 5.565], [5.04, 9.414, 5.869], [4.376, 7.15, 2.517], [5.817, 0.094, 8.315], [9.046, 10.421, 2.238], [3.133, 0.698, 9.656], [3.326, 0.277, 3.486], [6.902, 2.334, 1.906], [3.68, 4.592, 4.436], [4.048, 5.879, 8.828], [0.354, 0.339, 7.964], [6.281, 6.658, 10.391], [3.283, 7.179, 0.233], [8.397, 5.678, 3.005], [10.257, 6.545, 1.321], [9.694, 9.846, 6.541], [3.921, 1.288, 6.212], [8.921, 1.317, 10.907], [6.654, 1.558, 6.296], [1.013, 6.341, 9.09], [4.8, 3.583, 6.909]], "Si": [[5.683, 5.8, 9.197], [5.999, 9.901, 9.32], [9.939, 10.704, 7.847], [7.838, 9.484, 2.843], [3.595, 6.163, 1.467], [7.406, 4.826, 3.964], [9.225, 6.967, 2.488], [1.963, 8.226, 6.024], [10.489, 1.647, 10.796], [4.688, 3.747, 3.519], [1.849, 0.325, 2.813], [8.702, 8.289, 8.885], [0.392, 2.0, 7.969], [5.205, 2.262, 6.039]], "Zr": [[6.303, 3.937, 0.687], [2.321, 10.673, 11.039], [0.091, 5.948, 7.225], [2.611, 7.423, 9.44], [8.183, 5.513, 7.024], [1.844, 3.368, 1.621], [8.693, 2.296, 5.998]]}}, "run_times": ["melt and quench on the learned potential PET-MAD-S 1.6 (with VASP's single points, to correct its pressure), 6 runs (98 to 103 atoms): 3,377 to 4,808 s each on 4 vCPUs (Intel Xeon).", "r²SCAN+rVV10 relaxation in VASP, 6 runs (98 to 103 atoms): 415 to 1,417 s each on 16 vCPUs (AMD EPYC, Intel Xeon).", "r²SCAN response to a field in VASP, 4 runs (98 to 103 atoms): 1,550 to 2,988 s each on 16 vCPUs (AMD EPYC, Intel Xeon).", "r²SCAN+rVV10 force constants in VASP, 4 runs (98 to 103 atoms): 633 to 1,031 s each on 16 vCPUs (AMD EPYC, Intel Xeon).", "r²SCAN+rVV10 elastic constants in VASP, 6 runs (98 to 103 atoms): 1,494 to 2,608 s each on 16 vCPUs (AMD EPYC).", "HSE06 levels in VASP, 4 runs (98 to 103 atoms): 224 to 365 s each on 16 vCPUs (AMD EPYC, Intel Xeon).", "r²SCAN optical spectrum in VASP, 4 runs (98 to 103 atoms): 740 to 1,190 s each on 16 vCPUs (AMD EPYC, Intel Xeon)."]}